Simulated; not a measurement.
{"formula": "CaMg2Au2", "space_group": "I4/mmm", "property": "orbital make-up of the electronic states", "method": {"name": "r²SCAN, with Löwdin's projections of the states", "program": "our DFT code", "known_error": "In our tests on 61 crystals, our DFT code and VASP agreed within 0.05 eV on a centre and 1 point on a share nine times in ten, but another choice of orbitals often changes a share by 10 to 60% of itself, and typically moves a centre by 0.1 eV, or by 0.3 for an early metal's d and 0.7 for a metal's p."}, "notes": ["Our DFT code projects the states on free atoms' orbitals, made orthogonal by Löwdin's method, and our own script averages over energy, so counts and shares are approximate.", "A shell's centre is the mean energy of the middle 80% of its filled states, over all its element's atoms, and its marks are the means around their 10% and 90% points. Its count includes its share of the bonds, so a formally empty shell has one too.", "Energies are from the Fermi level, and states are counted down to −12 eV. A shell may have gaps between its marks, so its centre is a mean and needn't be a level. Weight in a distant band can pull a mark far out, and the centre too.", "Densities of states are of both spins, and are converged to about 5%, except beside narrow peaks and in dips. Those at the Fermi level are averaged over about 0.1 eV, so beside a steep edge they take in its tail.", "The empty d shell of Ca is projected on for the shares, and not for the counts.", "The d shell of Ca is wide enough to take in part of the neighbours' states, so its weight at the Fermi level can be too high.", "These states are calculated without spin–orbit coupling, which would split Au 5d."], "caution": "Some of these results are doubtful; see the notes after them.", "structure": {"cell": {"a": 4.245, "c": 12.343}, "sites": [["Ca", "2a", 0, 0, 0], ["Mg", "4d", 0, 0.5, 0.25], ["Au", "4e", 0, 0, 0.3891]], "relaxed_in": "r²SCAN", "starting_structure": "a calculated one from the Open Quantum Materials Database"}, "values": {"filled_shells": {"Au 5d": {"electrons_per_atom": 9.8, "centre_eV": -5.02, "lower_mark_eV": -5.8, "upper_mark_eV": -4.3}}, "states_at_the_fermi_level_per_eV_per_atom": 0.41, "mean_states_per_eV_per_atom_in_ranges_from_the_fermi_level": {"−1.5 to 0 eV": 0.33, "−0.3 to 0 eV": 0.36, "0 to 0.3 eV": 0.47, "0 to 1.5 eV": 0.5}, "shares_at_the_fermi_level_percent": {"Ca 3d": 23, "Au 5d": 4, "the rest": 73}, "states_at_the_fermi_level_per_eV_per_atom_of_its_element": {"Ca 3d": 0.48, "Au 5d": 0.044}}, "ground_state": {"method": "r²SCAN", "program": "our DFT code", "energy_above_hull_meV_per_atom": 13, "magnetic_order": "none"}, "notes_on_the_results": {"notes": ["Within 1.5 eV of the Fermi level the density of states, per eV and atom and averaged over about 0.1 eV, is highest (0.57) at +1.30 eV. Within 1.5 eV of the Fermi level it is lowest (0.29) at the lower end of that range.", "The rest of the states lies in shells that aren't named, such as most elements' outer s, or in no orbital, as between the atoms. At the Fermi level it is so large that the named shells are a poor description. Most metals' empty p shells aren't projected on, so their neighbours' counts and shares take in part of that weight."]}, "run_times": {"this_property": ["Our DFT code, r²SCAN single point with density of states, 2 runs (5 atoms, 9×9×9 k-mesh, 16×16×16 k-mesh for the density of states): 27 to 33 s each on 4 vCPUs (AMD EPYC).", "Of these, the runs added for the analysis of the shells (methods run: r²SCAN) used 1.8 vCPU-minutes.", "Of these, the runs added for the analysis of the Fermi level (methods run: r²SCAN) used 2.2 vCPU-minutes.", "A calculation may also rest on runs that weren't added for it."]}}